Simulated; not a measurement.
{"formula": "LuPO4", "space_group": "I4_1/amd", "property": "relaxed structure and ground state", "method": {"name": "r²SCANh", "program": "dft", "in_general": "The crystal is relaxed with density functional theory in a plane-wave PAW code, using r²SCANh, a hybrid of r²SCAN with a tenth of exact exchange, with spin. DFT starts from a learned potential's guess (PET-MAD or PET-OMat) where that lies near the starting structure, and from the starting structure too where the guess goes far. A few collinear magnetic orders are tried wherever a moment survives, and the relaxation keeps the starting symmetry unless such an order lowers it. All this is at 0 K, for perfectly ordered crystals, without zero-point energy, spin–orbit coupling, a Hubbard U or long-range dispersion forces. Here r²SCAN relaxes each crystal first and searches its magnetic orders. r²SCANh then relaxes it again on a coarser k-mesh, and its energy is corrected to the usual mesh by the change that r²SCAN shows between the two. That leaves an error of about 2 meV per atom in an insulator, and up to 20 in a metal. Where both functionals give a crystal no moments and a gap of over 0.15 eV, and r²SCAN shows that the coarser mesh displaces its structure, that is corrected in the same way."}, "structure": {"origin_choice": 2, "cell": {"a": 6.789, "c": 5.945}, "sites": [["Lu", "4a", 0, 0.75, 0.125], ["P", "4b", 0, 0.25, 0.375], ["O", "16h", 0, 0.0736, 0.2133]], "relaxed_in": "r²SCANh", "starting_structure": "a measured one from the Crystallography Open Database", "before_relaxation": {"space_group": "I4_1/amd", "origin_choice": 2, "cell": {"a": 6.79, "c": 5.956}, "sites": [["Lu", "4a", 0, 0.75, 0.125], ["P", "4b", 0, 0.25, 0.375], ["O", "16h", 0, 0.0723, 0.2163]]}}, "values": {"volume_Å3_per_atom": 11.42, "density_g_per_cm3": 6.54, "formation_energy_eV_per_atom": -3.298, "band_gap_eV": 7.87, "least_direct_gap_eV": 7.87, "magnetic_order": "none"}, "measured": ["Measured at 298 K: a = 6.790 Å and c = 5.956 Å (Patwe et al., American Mineralogist, 2009; COD 9013507). The relaxed volume is 0.2% smaller. In the measured cell, the relaxed fractional coordinates put every atom within 0.02 Å of its measured place."], "notes_on_the_results": {"notes": ["Relaxed LuPO₄: space group I4_1/amd, 12 atoms in the primitive cell, 11.42 Å³ per atom, 6.54 g/cm³", "Neighbours: Lu has 8 O (4 at 2.26 and 4 at 2.34 Å) [distorted LuO₈ triangular dodecahedron]. P has 4 O at 1.54 Å. O has 1 P at 1.54 Å and 2 Lu at 2.26 and 2.34 Å. The shortest Lu–Lu distance is 3.71 Å.", "Formation energy: −3.298 eV per atom, from hcp Lu (space group P6_3/mmc, ferromagnetic in the lowest state that our search found in r²SCANh, unlike the real metal), black P (space group Cmce; measured enthalpies usually start from red P or else from white P, which lies higher) and O₂ molecules.", "Magnetism: no moments.", "r²SCAN had relaxed the crystal to 11.46 Å³ per atom.", "Band gap (r²SCANh): 7.87 eV, direct, at Γ. On this structure r²SCAN's gap is 6.93 eV, and direct."]}, "run_times": {"this_calculation": ["r²SCAN single point, 4 runs (12 atoms): from 4 s (3×3×3 k-mesh) to 9 s (256 k-points) on 4 vCPUs (AMD EPYC), summing to 29 s.", "r²SCAN relaxation (12 atoms, 4×4×4 k-mesh, 5 steps): 8 s on 4 vCPUs (AMD EPYC).", "r²SCANh relaxation (12 atoms, 3×3×3 k-mesh, 5 steps): 10 s on 16 vCPUs (AMD EPYC).", "r²SCAN single point with band energies, 2 runs (12 atoms, 4×4×4 k-mesh): 3 s (bands at 3 k-points) and 6 s (bands at 50 k-points) on 4 vCPUs (AMD EPYC).", "r²SCANh single point with band energies (12 atoms, 32 k-points, bands at 1 k-point): 8 s on 16 vCPUs (AMD EPYC).", "Together these used 7.9 vCPU-minutes."]}}